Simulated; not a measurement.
{"material": "amorphous P₀.₈Ti₀.₂O₂.₄ on Si", "family": "amorphous insulators on silicon, germanium and other cubic channels", "design": {"channel": "Si", "host": "P", "guest": "Ti", "share": 0.2, "nitrogen": 0}, "what": "one cell of amorphous P₀.₈Ti₀.₂O₂.₄", "formula": "Ti6O72P24", "method": "Quenched from the melt with the learned potential PET-MAD, which also gave the vibrations, and relaxed with its cell in r²SCAN (our DFT code). The gap with vibrations is from one snapshot, so its difference from the gap at rest is noisy. A gap is at Γ. It passes over one filled level for every 20 anions, and up to as many empty ones that are spread over fewer than ten atoms. The optical permittivity is from r²SCAN in VASP.", "check_against_measurements": {"summary": "This method failed its check, against internal photoemission from one group on 12 channels and photoemission from seven groups on silicon. Between channels, a change in the insulator's conduction edge over the channel's valence edge was 0.68 eV off (root mean square), where 0.5 was allowed and predicting no change gives 0.70. A change of insulator was 0.69 eV off for electrons, against 0.64, and 0.87 for holes, against 0.92. Without silica, both were about twice as far off as predicting no change. Against internal photoemission, the conduction edges of insulators other than silica lay 0.5 eV too low on silicon, on average, and 0.5 eV too high on germanium. Barriers for holes were 0.7 eV too high on average, and Al₂O₃'s and HfO₂'s on silicon 0.9 to 2.3 eV too high. Nine of the alloy channels weren't compared, SiGe among them. The channel's gap, which the barrier for electrons subtracts, is unchecked, as are the density, the permittivity and the bonds.", "properties": {}}, "caveats": ["By our own rule, a cell is partly crystallised if its cations' strongest Bragg peak is over half a perfect crystal's. Glassy ones have 0.15 to 0.4 of it, and some lie between.", "The hybrid's gaps of these glasses can miss those of real films by about 2 eV either way. Silica's is 9.9 eV against a measured 8.9 (Afanas'ev and Stesmans, 2000)."], "quench_ps": 13.8, "partly_crystallised": false, "density_g_cm3": 2.056, "optical_permittivity_zz": 2.419, "gap_ev": {"r2scan": 2.803, "hse06": 4.053, "dielectric_dependent_pbe0": 6.457, "dielectric_dependent_pbe0_with_vibrations": 6.363}, "cations": {"P": {"anions_around": 4.0, "median_bond_angstrom": 1.548}, "Ti": {"anions_around": 5.833, "median_bond_angstrom": 1.956}}, "largest_force_left_ev_angstrom": 0.029, "structure_from_learned_potential": {"lattice_angstrom": [[12.344, 0.0, 0.0], [0.0, 12.344, 0.0], [0.0, 0.0, 12.344]], "sites_fractional": [["P", 0.7609, 0.4881, 0.2251], ["O", 0.0303, 0.5023, 0.5422], ["P", 0.2245, 0.596, 0.8592], ["O", 0.8405, 0.0257, 0.3793], ["Ti", 0.1529, 0.2297, 0.7148], ["O", 0.6382, 0.5377, 0.2507], ["O", 0.7859, 0.2204, 0.421], ["P", 0.7248, 0.6939, 0.5094], ["O", 0.4372, 0.082, 0.3779], ["O", 0.2401, 0.6058, 0.7303], ["O", 0.6134, 0.2431, 0.9134], ["P", 0.7713, 0.6, 0.9251], ["O", 0.5154, 0.9067, 0.1146], ["O", 0.9896, 0.9704, 0.8413], ["O", 0.3103, 0.1874, 0.2506], ["P", 0.3039, 0.9678, 0.9374], ["Ti", 0.2825, 0.3788, 0.9958], ["P", 0.8046, 0.1465, 0.1476], ["P", 0.3156, 0.5595, 0.6372], ["P", 0.0934, 0.0203, 0.858], ["O", 0.7978, 0.2442, 0.0722], ["O", 0.1388, 0.3795, 0.6637], ["O", 0.3633, 0.3068, 0.4229], ["O", 0.5739, 0.4282, 0.9431], ["O", 0.35, 0.991, 0.2139], ["O", 0.5943, 0.2993, 0.1147], ["O", 0.7498, 0.4466, 0.1118], ["O", 0.6696, 0.6892, 0.6258], ["O", 0.9852, 0.4356, 0.8603], ["P", 0.4086, 0.3356, 0.6823], ["O", 0.3927, 0.6331, 0.5894], ["O", 0.1479, 0.3603, 0.4579], ["Ti", 0.5062, 0.34, 0.4333], ["P", 0.5218, 0.3253, 0.9028], ["O", 0.3166, 0.256, 0.6847], ["O", 0.1556, 0.0829, 0.7703], ["O", 0.491, 0.6662, 0.3019], ["P", 0.6666, 0.5922, 0.7134], ["P", 0.2788, 0.4797, 0.1779], ["O", 0.8533, 0.4057, 0.4758], ["P", 0.1985, 0.179, 0.972], ["O", 0.1836, 0.938, 0.906], ["O", 0.9517, 0.5822, 0.7194], ["P", 0.4019, 0.8989, 0.141], ["O", 0.3155, 0.8981, 0.0447], ["O", 0.8348, 0.0415, 0.1064], ["O", 0.1016, 0.1804, 0.5869], ["O", 0.4819, 0.3317, 0.5848], ["O", 0.6339, 0.6136, 0.4426], ["P", 0.5841, 0.2169, 0.2007], ["O", 0.274, 0.6815, 0.9222], ["O", 0.3719, 0.4201, 0.1199], ["O", 0.0943, 0.6042, 0.8666], ["O", 0.1964, 0.4862, 0.086], ["O", 0.4752, 0.6449, 0.0931], ["Ti", 0.8809, 0.5011, 0.5969], ["O", 0.4911, 0.3244, 0.7766], ["O", 0.7556, 0.3767, 0.2979], ["O", 0.2362, 0.4187, 0.2749], ["P", 0.1312, 0.4349, 0.553], ["P", 0.568, 0.5756, 0.3462], ["O", 0.3608, 0.4532, 0.6938], ["O", 0.9045, 0.6186, 0.9137], ["O", 0.0181, 0.2497, 0.7903], ["O", 0.732, 0.6573, 0.0189], ["O", 0.7289, 0.7985, 0.4582], ["O", 0.8349, 0.2933, 0.8705], ["O", 0.217, 0.2564, 0.8769], ["P", 0.7645, 0.3444, 0.4208], ["O", 0.4941, 0.4832, 0.3821], ["P", 0.8732, 0.1368, 0.3675], ["P", 0.397, 0.0999, 0.2687], ["O", 0.558, 0.5561, 0.7403], ["P", 0.925, 0.3315, 0.7998], ["O", 0.2319, 0.5177, 0.5494], ["P", 0.9811, 0.5597, 0.8346], ["O", 0.7664, 0.4766, 0.9114], ["O", 0.2914, 0.0916, 0.9852], ["O", 0.4892, 0.1332, 0.1805], ["Ti", 0.7163, 0.3494, 0.9895], ["O", 0.0932, 0.1107, 0.96], ["O", 0.6874, 0.1454, 0.2126], ["Ti", 0.2422, 0.283, 0.3555], ["O", 0.7444, 0.5061, 0.6674], ["O", 0.6563, 0.3607, 0.4752], ["O", 0.3885, 0.9592, 0.8577], ["O", 0.4101, 0.3053, 0.9543], ["O", 0.5565, 0.2671, 0.3118], ["O", 0.2024, 0.2572, 0.0669], ["O", 0.366, 0.789, 0.204], ["P", 0.4184, 0.6721, 0.1912], ["O", 0.1746, 0.1577, 0.4035], ["O", 0.2549, 0.4767, 0.8838], ["P", 0.0832, 0.1154, 0.478], ["O", 0.3171, 0.5957, 0.2216], ["O", 0.0699, 0.9996, 0.4887], ["O", 0.8988, 0.3716, 0.6865], ["O", 0.9793, 0.1792, 0.4252], ["O", 0.7315, 0.6484, 0.811], ["O", 0.8823, 0.1862, 0.2482], ["O", 0.8262, 0.6221, 0.5174], ["O", 0.8447, 0.5611, 0.2619]]}, "structure_after_r2scan": {"lattice_angstrom": [[12.025, 0.211, -0.021], [0.211, 11.813, -0.164], [-0.021, -0.164, 12.418]], "sites_fractional": [["P", 0.7637, 0.4977, 0.2375], ["O", 0.0264, 0.5189, 0.5551], ["P", 0.2347, 0.5989, 0.8549], ["O", 0.8377, 0.0093, 0.3711], ["Ti", 0.1537, 0.2209, 0.7114], ["O", 0.6354, 0.5398, 0.2693], ["O", 0.787, 0.2157, 0.4196], ["P", 0.7037, 0.7151, 0.5253], ["O", 0.447, 0.0842, 0.3585], ["O", 0.2535, 0.6058, 0.7278], ["O", 0.6234, 0.2258, 0.9217], ["P", 0.7725, 0.6293, 0.9373], ["O", 0.5232, 0.8955, 0.1186], ["O", 0.9867, 0.9537, 0.8313], ["O", 0.3067, 0.1991, 0.245], ["P", 0.3114, 0.9451, 0.9208], ["Ti", 0.2829, 0.3749, 0.9947], ["P", 0.8146, 0.1421, 0.139], ["P", 0.3255, 0.5526, 0.6318], ["P", 0.093, 0.0033, 0.8486], ["O", 0.8115, 0.2501, 0.0748], ["O", 0.1386, 0.3783, 0.6651], ["O", 0.3543, 0.3164, 0.4262], ["O", 0.5814, 0.424, 0.9296], ["O", 0.3457, 0.9993, 0.1936], ["O", 0.6, 0.3146, 0.1137], ["O", 0.7553, 0.4621, 0.1213], ["O", 0.6513, 0.7138, 0.6423], ["O", 0.9878, 0.4468, 0.8621], ["P", 0.4175, 0.3117, 0.6772], ["O", 0.4038, 0.6232, 0.5806], ["O", 0.1304, 0.3583, 0.461], ["Ti", 0.5043, 0.33, 0.4321], ["P", 0.5315, 0.3113, 0.8994], ["O", 0.3199, 0.2361, 0.6824], ["O", 0.1553, 0.0672, 0.7628], ["O", 0.477, 0.6719, 0.3125], ["P", 0.655, 0.616, 0.7309], ["P", 0.2638, 0.477, 0.18], ["O", 0.8561, 0.4085, 0.4837], ["P", 0.2003, 0.1681, 0.9613], ["O", 0.187, 0.9154, 0.8934], ["O", 0.9403, 0.5997, 0.7278], ["P", 0.4045, 0.8937, 0.133], ["O", 0.3259, 0.883, 0.0312], ["O", 0.8497, 0.0346, 0.0903], ["O", 0.1044, 0.1692, 0.5827], ["O", 0.4921, 0.2915, 0.5803], ["O", 0.618, 0.6256, 0.4592], ["P", 0.5877, 0.2224, 0.1903], ["O", 0.2877, 0.6853, 0.919], ["O", 0.3622, 0.4075, 0.1299], ["O", 0.101, 0.6182, 0.8596], ["O", 0.1892, 0.4891, 0.0807], ["O", 0.4733, 0.6252, 0.1066], ["Ti", 0.8711, 0.5159, 0.6053], ["O", 0.5004, 0.3014, 0.7733], ["O", 0.768, 0.3773, 0.3006], ["O", 0.209, 0.4205, 0.2722], ["P", 0.1256, 0.4385, 0.558], ["P", 0.5575, 0.5794, 0.3616], ["O", 0.374, 0.4388, 0.6827], ["O", 0.9103, 0.6433, 0.9235], ["O", 0.0163, 0.2481, 0.7889], ["O", 0.7338, 0.6943, 0.0305], ["O", 0.6991, 0.8237, 0.4755], ["O", 0.8332, 0.3056, 0.8746], ["O", 0.2162, 0.2511, 0.8708], ["P", 0.7682, 0.347, 0.423], ["O", 0.484, 0.4832, 0.392], ["P", 0.8736, 0.1235, 0.3635], ["P", 0.3981, 0.1069, 0.2535], ["O", 0.5458, 0.5837, 0.7652], ["P", 0.9244, 0.34, 0.8021], ["O", 0.2339, 0.5127, 0.5486], ["P", 0.9818, 0.5769, 0.8386], ["O", 0.7689, 0.5003, 0.9259], ["O", 0.2989, 0.077, 0.9645], ["O", 0.4876, 0.1434, 0.1636], ["Ti", 0.7233, 0.3625, 0.9947], ["O", 0.0934, 0.0984, 0.9515], ["O", 0.691, 0.1396, 0.1959], ["Ti", 0.2312, 0.2855, 0.3576], ["O", 0.7321, 0.5227, 0.679], ["O", 0.6553, 0.37, 0.4728], ["O", 0.3958, 0.9283, 0.8397], ["O", 0.4161, 0.3014, 0.9515], ["O", 0.5616, 0.2696, 0.3051], ["O", 0.2051, 0.2468, 0.0594], ["O", 0.3579, 0.7911, 0.2007], ["P", 0.4104, 0.6666, 0.1988], ["O", 0.1826, 0.1448, 0.4006], ["O", 0.2587, 0.4732, 0.8796], ["P", 0.0921, 0.0987, 0.474], ["O", 0.3038, 0.5957, 0.228], ["O", 0.0864, 0.9774, 0.4841], ["O", 0.8936, 0.3804, 0.6912], ["O", 0.9824, 0.1616, 0.4226], ["O", 0.7284, 0.6752, 0.8234], ["O", 0.8876, 0.1741, 0.247], ["O", 0.812, 0.6417, 0.5301], ["O", 0.8444, 0.575, 0.2803]]}, "run_times": ["r²SCAN and HSE06 on the channel's crystal in our DFT code (8 atoms): 26 s on 16 vCPUs (Intel Xeon).", "melt, quench and vibrations of the glass with PET-MAD, 6 runs (102 atoms): 965 to 1,821 s each on 4 vCPUs (AMD EPYC, Intel Xeon).", "r²SCAN relaxation of the glass in our DFT code, 6 runs (102 atoms): 288 to 1,166 s each on 16 vCPUs (AMD EPYC, Intel Xeon).", "levels of the glass in our DFT code, once with HSE06 and twice with dielectric-dependent PBE0, 6 runs (102 atoms): 188 to 646 s each on 16 vCPUs (AMD EPYC, Intel Xeon).", "melt and quench of the insulator on the channel with PET-MAD, 10 runs (223 atoms): 988 to 1,651 s each on 16 vCPUs (AMD EPYC).", "r²SCAN relaxation of the stack in our DFT code, 10 runs (223 atoms): 173 to 379 s each on 16 vCPUs (AMD EPYC, Intel Xeon)."]}